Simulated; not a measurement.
{"formula": "CaSnSeS", "space_group": "Pmm2", "property": "refractive index and optical absorption", "method": {"name": "r²SCAN with spin–orbit coupling, by independent particles, with the shift that would give HSE06's gap without the coupling, and without excitons, local fields or phonons", "program": "dft"}, "notes": ["Optical spectrum by independent particles, in the DFT code with r²SCAN and spin–orbit coupling, on the structure that r²SCAN+rVV10 relaxed, without excitons, local fields or phonons. Each transition is smeared by 0.1 eV, which limits how well an onset is placed.", "The remaining notes are on the crystal's structure and ground state.", "With spin–orbit coupling a gap in r²SCAN+rVV10 is usually too narrow, so it needn't be nearer the real one than the gap without."], "caution": "Some of these results are doubtful; see the notes after them.", "values": {"refractive_index_at_589_nm": null, "onset_of_direct_absorption_at_1_per_μm_eV": null}, "structure": {"cell": {"a": 4.124, "b": 5.866, "c": 4.182}, "sites": [["Ca", "1a", 0, 0, 0], ["Sn", "1d", 0.5, 0.5, 0.4677], ["Se", "1c", 0.5, 0, 0.497], ["S", "1b", 0, 0.5, 0.033]], "relaxed_in": "r²SCAN+rVV10", "starting_structure": "a calculated one from the Alexandria database"}, "ground_state": {"method": "r²SCAN+rVV10", "program": "dft", "energy_above_hull_meV_per_atom": 82, "magnetic_order": "none"}, "notes_on_the_results": {"notes": ["Since the unshifted direct gap with the coupling is so narrow, none of the figures in these notes is given as a value.", "Every transition is moved up by 0.12 eV, which without the coupling would make the least direct gap 0.32 eV, as in HSE06. The coupling narrows r²SCAN's least direct gap by 0.09 eV, to 0.12 eV, which the shift makes 0.23 eV. It narrows r²SCAN's band gap by 0.12 eV, and the same change turns the 0.22 eV in HSE06 into 0.11 eV.", "Averaged over polarisations, absorption reaches 1 per μm (10⁴ cm⁻¹) at 0.23 eV, which is 0.13 eV above the band gap of 0.11 eV, and 10 per μm at 1.24 eV. At 589 nm (2.10 eV) it is 40 per μm.", "All polarisations reach 1 per μm together, at 0.23 eV.", "Up to 7 eV, the mean ε₂ has peaks of 13 at 2.4 eV, 8.3 at 4.2 eV and 7.9 at 5.3 eV.", "With the ions held, the mean permittivity is 18.80 in the static limit, for a long-wave index of 4.34 and a birefringence of 0.562. At 589 nm the mean refractive index is 3.67 (3.49 along a, 4.17 along b and 3.38 along c), with a birefringence of 0.789. That photon's energy lies above the direct gap, so the index there is the real part of a complex one, and can change fast with the wavelength. The mean index doesn't rise from 656 nm to 486, where it is 3.86 and 2.96, so it has no Abbe number.", "Sunlight (AM1.5G) offers 69.0 mA/cm² above the band gap of 0.11 eV, of which a film 500 nm thick on a mirror, with no reflection at its front, absorbs 67.9 by direct transitions. With only the radiative loss of a perfect absorber with that gap, the film's efficiency would be 0.2%.", "Without the coupling, by the same functional and shift, absorption would reach 1 per μm at 0.38 eV, which is 0.16 eV above its band gap of 0.22 eV; the spread between polarisations would be 0.16 eV; at 589 nm the absorption would be 37 per μm and the index 3.65; the film's efficiency would be 2.1%.", "The coupling could be strong enough here to have inverted the bands, which this crystal's symmetry wouldn't show. If it has, this isn't an ordinary insulator's spectrum. With the coupling the unshifted direct gap is under 0.15 eV. In this sum one k-point at so narrow a gap stands for its whole cell of the mesh, or is missed, so the absorption near the edge and the permittivity can be out several times over.", "The remaining notes are on the crystal's structure and ground state.", "In r²SCAN+rVV10, a gap as narrow as this crystal's is often half the real one, or less."], "on_the_method": {"known_error": "Our tests don't cover a spectrum that fails its checks."}}, "run_times": {"this_property": ["r²SCAN single point, 2 runs (4 atoms): 7 s (96 k-points) and 10 s (392 k-points) on 4 vCPUs (AMD EPYC).", "r²SCAN single point with band energies, 3 runs (4 atoms, 216 k-points): from 8 s (bands at 11 k-points) to 22 s (bands at 222 k-points) on 4 vCPUs (AMD EPYC), summing to 39 s.", "HSE06 single point with band energies, 3 runs (4 atoms, 245 k-points): from 18 s (bands at 6 k-points) to 29 s (bands at 7 k-points) on 16 vCPUs (AMD EPYC), summing to 73 s.", "r²SCAN+SOC single point with band energies (4 atoms, 150 k-points, with a search for the band edges over many further k-points): 12 s on 16 vCPUs (AMD EPYC).", "r²SCAN+SOC ground state and band symmetries (4 atoms, 6×6×6 k-mesh): 16 s on 16 vCPUs (AMD EPYC).", "r²SCAN+SOC single point with independent-particle optics (4 atoms, 256 k-points, 16,384-point k-mesh for the optics, 50 empty bands): 46 min on 16 vCPUs (AMD EPYC).", "r²SCAN single point with independent-particle optics (4 atoms, 256 k-points, 16,384-point k-mesh for the optics, 25 empty bands): 2.4 min on 16 vCPUs (AMD EPYC).", "r²SCAN single point with independent-particle optics (4 atoms, 288 k-points, 25 empty bands): 6.5 min on 4 vCPUs (AMD EPYC).", "Together these used 14 vCPU-hours."]}}